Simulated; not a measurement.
{"formula": "FrKAuSb", "space_group": "P2_1/m", "property": "refractive index and optical absorption", "method": {"name": "r²SCAN+rVV10 by independent particles, moved to HSE06's gap, without excitons, local fields, phonons or spin–orbit coupling", "program": "dft", "known_error": "In our tests on 54 crystals with direct gaps over 1.2 eV, it missed the refractive index measured below the gap by 3% on average, while Abbe numbers were about a quarter too high, and absorption near the edge was often only half the measured."}, "notes": ["If p, d or f levels of Au and Sb form a band edge, spin–orbit coupling mixes them, which can brighten a weak or forbidden transition, though not one that parity forbids, and can shrink the spread between polarisations.", "Coordinates of k are in the reciprocal axes of the conventional cell.", "The remaining notes are on the crystal's structure and ground state.", "Nearly all the compounds of Fr from which the hull is built are copies of like elements' compounds, so a missing competing phase is likelier than usual.", "Without spin–orbit coupling, a narrow gap in r²SCAN+rVV10 of a compound of Sb, Te, Hg or Tl can be too wide as well as too narrow."], "caution": "Some of these results are doubtful; see the notes after them.", "structure": {"cell": {"a": 6.283, "b": 6.781, "c": 7.554, "beta": 111.19}, "sites": [["Fr", "2e", 0.4411, 0.25, 0.8501], ["K", "2e", 0.7961, 0.25, 0.5424], ["Au", "2a", 0, 0, 0], ["Sb", "2e", 0.1843, 0.25, 0.2847]], "relaxed_in": "r²SCAN+rVV10", "starting_structure": "a guess, made by putting other elements into another crystal's structure, with its cell estimated from like compounds, by learned potentials and a fit to DFT's volumes"}, "values": {"refractive_index_at_long_wavelengths": 2.74, "electronic_permittivity": 7.5, "refractive_index_at_589_nm": 3.51, "refractive_index_at_589_nm_by_polarisation": {"at 9° from a": 2.82, "nearly perpendicular to the ab plane": 3.8, "along b": 3.82}, "birefringence_at_long_wavelengths": 0.467, "birefringence_at_589_nm": 1.004, "abbe_number": null, "onset_of_direct_absorption_at_1_per_μm_eV": 1.88, "onset_above_band_gap_eV": 0.89, "onset_of_direct_absorption_at_10_per_μm_eV": 2.27, "direct_absorption_at_589_nm_per_μm": 2.9, "efficiency_of_an_ideal_solar_cell_0.5_μm_thick_by_direct_absorption_percent": 17.0}, "ground_state": {"method": "r²SCAN+rVV10", "program": "dft", "energy_above_hull_meV_per_atom": 0, "magnetic_order": "none"}, "notes_on_the_results": {"notes": ["Every transition is moved up by 0.27 eV, which makes the least direct gap 1.17 eV, as in HSE06. The band gap in HSE06 is 0.99 eV, and without phonons nothing is absorbed between the two.", "The transition across r²SCAN+rVV10's least direct gap, at the zone-boundary point k = (0, 0, 0.5), is weak: its Kane energy 2|p|²/m is 0.18 eV, as a mean over polarisations. The first transition at that point whose mean Kane energy is 1 eV or more lies 0.78 eV higher.", "Direct absorption that is under 1 per μm, but can still matter in a thick piece, begins at the least direct gap of 1.17 eV.", "Some polarisation reaches 1 per μm at 1.24 eV, and at 2.09 eV all of them do, a spread of 0.85 eV. The first polarisation lies at 14° from a and the last at 47° from a, 61° apart. In between, the strongest absorption falls back to 1.2 per μm, at 1.64 eV.", "Up to 8 eV, the mean ε₂, smoothed by 0.1 eV, has a peak of 15 at 3.0 eV.", "Light of 589 nm lies above the direct gap, so the index there is the real part of a complex one, which we haven't tested and which can change fast with the wavelength. The mean index rises by 0.4916 from 656 to 486 nm, for an Abbe number of 5.1, which doesn't count, since the crystal absorbs at or near those wavelengths.", "Sunlight (AM1.5G) offers 48.8 mA/cm² above the band gap of 0.99 eV, of which a film 500 nm thick on a mirror, with no reflection at its front, absorbs 27.0 by direct transitions. With only the radiative loss of a perfect absorber with that gap, a film's efficiency would be 17.0%.", "Spin–orbit coupling, which is left out, narrows the least direct gap by 0.07 eV, and may move the onsets by as much.", "The onsets share the error of HSE06's gap. In our tests on 27 semiconductors to which it gave under 1 eV, HSE06 missed the measured gap by 0.2 eV on average."]}, "run_times": {"this_property": ["HSE06 single point with band energies (8 atoms, 48 k-points, bands at 2 k-points): 14 s on 32 vCPUs (Intel Xeon).", "r²SCAN+rVV10 single point with independent-particle optics, 2 runs (8 atoms, 120 k-points): 61 s (1 k-point for the optics, 15 empty bands) and 9.7 min (51 empty bands, k·p interpolation between the k-points) on 4 vCPUs (Intel Xeon).", "Together these used 50 vCPU-minutes."]}}